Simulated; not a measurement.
{"formula": "CrAsO4", "space_group": "I4_1md", "property": "electric field gradients and quadrupole couplings", "method": {"name": "r²SCAN+U (U = 1 eV on Cr)", "program": "dft", "known_error": "In our tests on 74 crystals, none a known magnet or with a U, 83 quadrupole couplings lay typically 10% from the measured ones, but small ones can be far off, and in four salts with nearly degenerate d orbitals Fe's Mössbauer splittings were mostly 1.6 to 3 times too large."}, "notes": ["The gradients are for atoms at rest. Vzz is the tensor's principal value of largest size. A coupling is the size of eQVzz/h, for the isotope's tabulated quadrupole moment Q (Stone, IAEA, INDC(NDS)-0833, 2021). A site's number counts its element's sites in the structure's order.", "The gradients are those of the magnetic state, whose order, uneven filling of the orbitals or slight distortion can give a site a gradient or an asymmetry that the structure's symmetry forbids. Where it makes a site's atoms differ, the largest is given. An NQR line leaves out the hyperfine field of that order, which would split it.", "The remaining notes are on the crystal's structure and ground state.", "In our tests on oxides, the gap in r²SCAN with a U missed measured ones by 0.5 eV on average, and was about as often too wide as too narrow.", "r²SCAN+U can choose the wrong magnetic order, or give one to a crystal that really has none."], "caution": "Some of these results are doubtful; see the notes after them.", "structure": {"cell": {"a": 6.278, "c": 5.844}, "sites": [["Cr", "4a", 0, 0, 0], ["As", "4a", 0, 0, 0.4829], ["O", "8b", 0, 0.1903, 0.7266], ["O", "8b", 0, 0.1907, 0.2587]], "relaxed_in": "r²SCAN+U (U = 1 eV on Cr)", "starting_structure": "a calculated one from the Open Quantum Materials Database"}, "values": {"sites": {"Cr": {"Vzz_1e21_V_per_m2": 2.58, "asymmetry": 0.63, "isotope": "53Cr", "quadrupole_coupling_size_MHz": 9.35, "highest_NQR_line_MHz": 4.97}, "As": {"Vzz_1e21_V_per_m2": 10.9, "asymmetry": 0.05, "Vzz_axis": "at right angles to c (towards a neighbouring O)", "isotope": "75As", "quadrupole_coupling_size_MHz": 82.2, "highest_NQR_line_MHz": 41.1}, "O1": {"Vzz_1e21_V_per_m2": -13.6, "asymmetry": 0.99, "isotope": "17O", "quadrupole_coupling_size_MHz": 8.41, "highest_NQR_line_MHz": 2.23}, "O2": {"Vzz_1e21_V_per_m2": -12.0, "asymmetry": 0.97, "isotope": "17O", "quadrupole_coupling_size_MHz": 7.45, "highest_NQR_line_MHz": 1.98}}}, "ground_state": {"method": "r²SCAN+U", "program": "dft", "energy_above_hull_meV_per_atom": 26, "magnetic_order": "antiferromagnetic"}, "notes_on_the_results": {"notes": ["Among the atoms of As, Vzz lies along 2 different directions.", "By Löwdin's projections, As's p orbital along the axis of Vzz holds 0.66 electrons, and the two across it 0.66 each on average. These counts move charge from anions to cations, so they compare only between sites with like neighbours, and to about 0.03 electron. In our tests an imbalance of under 0.2 electron followed the gradient poorly.", "Where the asymmetry is near 1, Vzz's sign and axis say little.", "The remaining notes are on the crystal's structure and ground state.", "The crystal lies 26 meV per atom above another structure of this formula, one from our own calculations in space group Pbcn.", "Another structure of this formula, one from the Materials Project in space group Imma, lies 9 meV per atom below the crystal."]}, "run_times": {"this_property": ["r²SCAN+U single point with electric field gradients (24 atoms, 180 k-points, spin-polarised): 35 s on 16 vCPUs (Intel Xeon).", "r²SCAN+U single point (24 atoms, 180 k-points, spin-polarised): 38 s on 16 vCPUs (Intel Xeon).", "Together these used 19 vCPU-minutes."]}}